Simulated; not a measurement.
{"step": "IrF2* → IrF* + F*", "face": "Ir(111)", "about": "Part of a network of reactions for the thermal atomic layer deposition of Ir on itself. The slab was cut from the crystal at rev-vdW-DF2's lattice (a = 3.859 Å), and is 11.1 Å thick, with its lowest 67% of atoms held. In rev-vdW-DF2's tests of this slab with Cl, CO and an adatom, a finer k-mesh than the energies' moved an energy of adsorption by up to 0.02 eV (1.0%), a wider cell (where the site was the same) by 0.05 eV (2.3%), and more held layers by 0.06 eV (2.9%), where the percentages are of those energies' mean size.", "method": "Plane-wave PAW DFT in our DFT code. rev-vdW-DF2 made the structures and vibrations, from starts that learned potentials proposed, and r²SCAN+rVV10, optB88-vdW and RPBE are single points on those structures. optB88-vdW is close kin to rev-vdW-DF2, so their agreement shows little, and RPBE has no dispersion, so it binds large fragments too weakly. A star marks what is adsorbed. Each fragment is alone in its cell on a clean face, where a film that grows is crowded and rough. Energies are electronic, with no zero-point energy unless they say so. The slab is Ir96, with its lowest 64 atoms held, in a cell of 1.03 nm² by 27.5 Å, with a dipole correction. Its k-mesh is 2×2 shifted for structures and 3×3 shifted for energies, which are extrapolated from a Gaussian smearing of 0.2 eV. Each energy had a search for lower electronic states. rev-vdW-DF2's also tested for a magnet, and the other methods have spin only where it found one. Wavenumbers are with the slab held still, so by the reduced mass the stretch of a bond to one of its atoms is too low, by up to about half where that atom is much the lighter. Reactants and products are each at their lowest found, and apart, from runs that aren't among those timed here. Atoms count as bonded within 1.22 times the sum of their covalent radii plus 0.1 Å, and hollows of different stacking aren't told apart.", "search": "The learned potential PET-MAD began 18 scans and 40 guesses with the bonds half made, and refined the lowest, which it also tried at 24 other places. DFT tried 2 of the lowest paths, and a lower one may exist. Moves between sites and conformers are taken to be faster than the step. One calculator jumped between all these structures, which is the likely cause of any warning on its trajectory's energy.", "known_errors": ["Against 15 barriers of small molecules on Ru, Rh, Ir and NiAl, derived from measurements (three are those of functionals that match molecular beams, one of them RPBE), the mean absolute error was 0.41 eV (46% of the mean size) in rev-vdW-DF2, 0.50 (55%) in r²SCAN+rVV10, 0.35 (39%) in optB88-vdW and 0.16 (18%) in RPBE. On average rev-vdW-DF2 put the 7 from the gas 0.56 eV (77%) too low, the 5 splittings on the surface 0.29 eV (31%) too low and the 3 recombinations 0.28 eV (22%) too high. In rev-vdW-DF2, 29 differences between them of over 0.2 eV (0.87 on average) were 58% off, and 86% had the right sign. So rev-vdW-DF2 missed our pass mark (0.2 eV and 25%, with differences under 50% off and 85% right in sign). RPBE met it. Trends between faces are barely tested. No measured case had a halogen, a precursor or a large ligand, or was on Mo or a silicide.", "In all 26 whole reactions that were checked against tabulated enthalpies (of metal halides, carbonyls and RuO₄), all four methods put the way from the gaseous precursor to the film too far uphill, by a mean 1.6 to 1.9 eV a molecule (47% to 57% of the mean size). Their spread doesn't show this error, and how it's shared among the steps is unknown.", "A random 162 steps were searched again on PET-MAD alone, about three times as hard and from another seed. In rev-vdW-DF2 its top was over 0.1 eV lower (about 14% of a typical barrier) in 24, and that much higher in 11. Only 10 of the lower ones were converged saddles that lead to the products, and those were at most 0.5 eV lower.", "As a test of the program alone, VASP made r²SCAN+rVV10 single points on the same structures for 1099 steps of smaller fragments without spin. Its barriers differed from our DFT code's by a mean 0.004 eV (0.6% of their mean size), and by at most 0.03."], "outcome": "The top is a saddle that was converged on DFT's forces, with a negative curvature along its mode. DFT relaxations from its two sides gave the structures before and after it. Those could stop at 0.05 eV/Å, so either may be a shelf and no true minimum.", "top_above_the_reactants_eV": {"rev-vdW-DF2": 0.14, "r²SCAN+rVV10": 0.14, "optB88-vdW": 0.13, "RPBE": 0.22, "range": "0.09 eV, 57% of their mean size (0.01 eV without RPBE)"}, "reaction_energy_eV": {"rev-vdW-DF2": -0.33, "r²SCAN+rVV10": -0.38, "optB88-vdW": -0.32, "RPBE": -0.25, "range": "0.13 eV, 41% of their mean size (0.06 eV without RPBE)", "signs": "agree"}, "rates": {"about": "By transition-state theory, at kT/h over the highest in free energy of the top and the two sides, with no tunnelling, diffusion or count of equivalent paths. Where two fragments meet, a constant is per site, and is to be multiplied by both coverages. The adsorbate's atoms vibrate harmonically on a rigid slab, with imaginary modes and those under 50 cm⁻¹ raised to that, which understates the entropy of what is loosely bound.", "°C": [200, 300, 400], "forward": {"rev-vdW-DF2_zero_point_change_to_the_top_eV": -0.01, "rev-vdW-DF2_prefactor_over_the_top_at_300_°C_per_s": "1.3e+12", "log10_rate_constant_per_s": {"rev-vdW-DF2": [10.7, 10.9, 11.1], "r²SCAN+rVV10": [10.7, 11.0, 11.2], "optB88-vdW": [10.8, 11.0, 11.2], "RPBE": [9.9, 10.3, 10.6], "range": [0.9, 0.7, 0.6], "range_without_RPBE": [0.1, 0.1, 0.1]}}, "backward": {"rev-vdW-DF2_zero_point_change_to_the_top_eV": -0.01, "rev-vdW-DF2_prefactor_over_the_top_at_300_°C_per_s": "2.3e+12", "log10_rate_constant_per_s": {"rev-vdW-DF2": [7.4, 8.3, 8.9], "r²SCAN+rVV10": [6.9, 7.9, 8.5], "optB88-vdW": [7.6, 8.4, 9.0], "RPBE": [7.4, 8.3, 8.9], "range": [0.7, 0.5, 0.5], "range_without_RPBE": [0.7, 0.5, 0.5]}}}, "in_rev-vdW-DF2": {"apart": {"IrF2*": "Ir to 3 Ir", "IrF*": "Ir to 3 Ir", "F*": "F to 1 Ir"}, "along_the_path": {"before": {"eV_against_the_top_on_the_structures_mesh": -0.14, "parting_Ir1–F3_Å": 1.92, "bonded": "Ir to 3 Ir"}, "top": {"eV_against_the_top_on_the_structures_mesh": 0.0, "parting_Ir1–F3_Å": 2.04, "bonded": "Ir to 3 Ir"}, "after": {"eV_against_the_top_on_the_structures_mesh": -0.53, "parting_Ir1–F3_Å": 3.08, "bonded": "Ir to 3 Ir; F to 1 Ir"}}, "at_the_top": {"bonds_to_the_slab_Å": {"Ir1–Ir(s)": [2.44, 2.44, 2.49]}, "own_bonds_Å": {"Ir1–F2": 1.89, "Ir1–F3": 2.04}, "bader_charge_e": -0.35, "bader_charges_e": {"Ir1": 0.76, "F2": -0.52, "F3": -0.59}, "work_function_eV": {"clean": 5.75, "with_it": 6.58}, "d_band_centre_of_the_bonded_atoms_when_clean_eV": -2.13, "largest_move_of_a_slab_atom_Å": 0.17, "wavenumbers_cm-1": "88i 61 76 101 137 148 183 408 604", "structure_Å": "Ir1 0.00 0.00 1.85; F2 0.49 -0.28 3.65; F3 -1.65 0.95 2.59; Ir(s) -1.34 -0.92 0.03; Ir(s) 1.57 -0.91 0.14; Ir(s) 0.12 1.62 0.03"}}, "run_times": ["a search for a fragment's poses with the learned potential PET-MAD (99 atoms): 236 s on 16 vCPUs (AMD EPYC).", "a search for a step's saddles with the learned potential PET-MAD (99 atoms): 515 s on 16 vCPUs (AMD EPYC).", "rev-vdW-DF2 search for a saddle and its ends in our DFT code, with the learned potential PET-MAD choosing the steps (99 atoms): 759 s on 16 vCPUs (AMD EPYC).", "rev-vdW-DF2 relaxation of a slab in our DFT code (96 atoms): 58 s on 16 vCPUs (AMD EPYC).", "rev-vdW-DF2 single point on a slab in our DFT code, with a search for lower electronic states, 3 runs (96 to 99 atoms): 30 to 457 s each on 16 vCPUs (AMD EPYC).", "r²SCAN+rVV10 single point on a slab in our DFT code, with a search for lower electronic states, 2 runs (96 to 99 atoms): 197 to 206 s each on 16 vCPUs (AMD EPYC).", "optB88-vdW single point on a slab in our DFT code, with a search for lower electronic states, 2 runs (96 to 99 atoms): 52 to 61 s each on 16 vCPUs (AMD EPYC).", "RPBE single point on a slab in our DFT code, with a search for lower electronic states, 2 runs (96 to 99 atoms): 39 to 63 s each on 16 vCPUs (AMD EPYC).", "rev-vdW-DF2 force constants of an adsorbate by finite differences in our DFT code (99 atoms): 483 s on 16 vCPUs (AMD EPYC)."]}